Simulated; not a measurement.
{"formula": "Pt2B", "space_group": "Pnnm", "property": "electric field gradients and quadrupole couplings", "method": {"name": "r²SCAN", "program": "dft", "known_error": "These runs use's own PAW data, which differ from the ground state's."}, "notes": ["The gradients are for atoms at rest. Vzz is the tensor's principal value of largest size. A coupling is the size of eQVzz/h, for the isotope's tabulated quadrupole moment Q (Stone, IAEA, INDC(NDS)-0833, 2021).", "Spin–orbit coupling is left out, which can move the gradients at and beside Pt. In our tests it moved some heavy elements' by next to nothing, and Bi's in Bi₂Se₃ by over half.", "We haven't compared a gradient at Pt with measurement, so the known error doesn't cover it."], "caution": "Some of these results are doubtful; see the notes after them.", "structure": {"cell": {"a": 4.25, "b": 5.631, "c": 3.282}, "sites": [["Pt", "4g", 0.2538, 0.3355, 0], ["B", "2a", 0, 0, 0]], "relaxed_in": "r²SCAN", "starting_structure": "a calculated one from the Alexandria database"}, "values": {"sites": {"Pt": {"Vzz_1e21_V_per_m2": -15.0, "asymmetry": 0.37, "Vzz_axis": "at 54° to its shortest bond (to B)"}, "B": {"Vzz_1e21_V_per_m2": 0.65, "asymmetry": 0.39, "isotope": "11B", "quadrupole_coupling_size_MHz": 0.637, "highest_NQR_line_MHz": 0.326}}}, "ground_state": {"method": "r²SCAN", "program": "dft", "energy_above_hull_meV_per_atom": 0, "magnetic_order": "none"}, "notes_on_the_results": {"notes": ["By Löwdin's projections in the DFT code, Pt's d orbitals hold 8.89 electrons, and dxy + dx²−y² − (dxz + dyz)/2 − dz² is +0.06, with z along the axis of Vzz. These counts move charge from anions to cations, so they compare only between sites with like neighbours, and to about 0.03 electron. A positive imbalance makes Vzz more positive, but uneven p orbitals, which aren't counted, often outweigh it.", "The gradient at Pt is what is left of large parts that cancel.", "At B, a coarser mesh of k-points may change the gradient by up to a quarter, or by 0.04 × 10²¹ V/m² where it is small."]}, "run_times": {"this_property": ["r²SCAN single point with electric field gradients (6 atoms, 5,016 k-points): 55 s on 4 vCPUs (Intel Xeon).", "r²SCAN single point with electric field gradients on a coarser k-mesh as a check (6 atoms, 2,288 k-points): 17 s on 4 vCPUs (Intel Xeon).", "r²SCAN single point (6 atoms, 1,134 k-points): 13 s on 4 vCPUs (AMD EPYC).", "Together these used 5.7 vCPU-minutes."]}}